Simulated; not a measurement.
{"formula": "Ti2NiRhSb2", "space_group": "R3m", "property": "Bader charges", "method": {"name": "r²SCAN, with Bader's analysis of the density", "program": "our DFT code", "known_error": "In our tests on over 100 crystals, our DFT code's and VASP's mean charges of an element differed by 0.01 e in the median, and by about 0.3 e at most, in perchlorates, where our DFT code's match a calculation with all the electrons."}, "notes": ["Sites are numbered by element in the order of the structure's list, and are given only where an element's atoms differ by 0.05 e or more.", "A Bader charge is not an oxidation state: in a salt it's usually smaller, and in an alloy it also counts how the atoms share the space.", "Our own script averages the atoms' charges, and gives any maximum of the density on a bond between two like atoms of a non-metal or metalloid to those atoms.", "Electrons between the atoms, as in an electride, count as an atom's unless the density has a maximum there.", "The values leave out spin–orbit coupling.", "The remaining notes are on the crystal's structure and ground state.", "r²SCAN can give a metal moments that are too large, or that the real one lacks, and can choose the wrong order."], "caution": "The crystal's structure or ground state is in some doubt; see the notes after the results.", "structure": {"cell": {"a": 4.242, "c": 20.98}, "sites": [["Ti", "3a", 0, 0, 0], ["Ti", "3a", 0, 0, 0.4972], ["Ni", "3a", 0, 0, 0.1211], ["Rh", "3a", 0, 0, 0.6253], ["Sb", "3a", 0, 0, 0.244], ["Sb", "3a", 0, 0, 0.7511]], "relaxed_in": "r²SCAN", "starting_structure": "a calculated one, made by putting other elements into a structure from the Materials Project or the Crystallography Open Database and relaxing it with the learned potential PET-OMat"}, "values": {"mean_charges_e": {"Ti": 1.41, "Ni": -0.84, "Rh": -1.28, "Sb": -0.35}, "charges_of_unlike_sites_e": {"Ti1": 1.45, "Ti2": 1.38, "Sb1": -0.29, "Sb2": -0.41}, "mean_basin_volumes_Å3": {"Ti": 11.2, "Ni": 15.6, "Rh": 21.0, "Sb": 25.0}}, "ground_state": {"method": "r²SCAN", "program": "our DFT code", "energy_above_hull_meV_per_atom": 51, "magnetic_order": "antiferromagnetic", "kind_of_order_is_decided_in_this_method": false}, "notes_on_the_results": {"notes": ["The remaining notes are on the crystal's structure and ground state.", "The magnetic order is undecided, since the lowest states are too close to rank with confidence."]}, "run_times": {"this_property": ["Our DFT code, r²SCAN single point with Bader charges (12 atoms, 432 k-points, spin-polarised): 36 s on 16 vCPUs (AMD EPYC)."]}}